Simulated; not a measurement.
{"formula": "Y2Te3", "space_group": "R-3", "property": "band gap", "method": {"name": "HSE06, without phonons or spin–orbit coupling, but for the values that name the coupling", "program": "dft", "known_error": "In our tests on 150 semiconductors to which it gave 1 to 4 eV, HSE06 missed the measured gap by 0.3 eV on average, and was up to about 1 eV too narrow in ionic ones."}, "notes": ["The change that spin–orbit coupling makes to the gap is from HSE06 made self-consistent with it.", "In our tests on 16 gaps under 4 eV, HSE06 with the coupling was 0.2 eV narrower than measured on average, and it can be 1 eV narrower in an ionic crystal.", "Coordinates of k are in the reciprocal axes of the conventional cell."], "caution": "The crystal's structure or ground state is in some doubt; see the notes after the results.", "structure": {"cell": {"a": 7.543, "c": 21.632}, "sites": [["Y", "3a", 0, 0, 0], ["Y", "3b", 0, 0, 0.5], ["Y", "6c", 0, 0, 0.1758], ["Te", "18f", 0.0048, 0.3471, 0.7513]], "relaxed_in": "r²SCAN+rVV10", "starting_structure": "a calculated one from the Open Quantum Materials Database"}, "values": {"band_gap_eV": 1.6, "gap_type": "indirect", "valence_top_at": "Γ", "conduction_bottom_at": "zone-boundary point k = (0, 0.5, 1)", "least_direct_gap_eV": 1.84, "least_direct_gap_at": "Γ", "band_gap_with_spin_orbit_eV": 1.27, "least_direct_gap_with_spin_orbit_eV": 1.52}, "ground_state": {"method": "r²SCAN+rVV10", "program": "dft", "energy_above_hull_meV_per_atom": 24, "band_gap_eV": 1.25, "band_gap_with_spin_orbit_eV": 0.96, "magnetic_order": "none"}, "notes_on_the_results": {"notes": ["The remaining notes are on the crystal's structure and ground state.", "The crystal lies 24 meV per atom above another structure of this formula, one from the Materials Project in space group Fddd."]}, "run_times": {"this_property": ["HSE06 single point with band energies (10 atoms, 50 k-points, bands at 2 k-points): 27 s on 16 vCPUs (AMD EPYC).", "HSE06 single point (10 atoms, 16 k-points): 6 s on 16 vCPUs (AMD EPYC).", "HSE06+SOC single point (10 atoms, 16 k-points): 44 s on 16 vCPUs (AMD EPYC).", "Together these used 21 vCPU-minutes."]}}